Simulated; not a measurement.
{"formula": "Li5AmO5", "space_group": "C2/m", "property": "band gap", "method": {"name": "HSE06, without phonons or spin–orbit coupling", "program": "our DFT code", "known_error": "We have no test on such magnets, and in our tests on four magnetic dioxides of actinides HSE06 missed the measured gap by 0.3 eV on average."}, "notes": ["Whether the gap is direct is judged in the zone of the magnetic cell, which is twice as large as the crystal's primitive cell and folds its bands.", "With americium this gap may depend on the code: in our one test, of its diiodide, VASP's was 0.4 eV narrower than our DFT code's.", "Spin–orbit coupling, which is left out, splits a partly filled f shell, and may change this gap markedly.", "The remaining notes are on the crystal's structure and ground state.", "Nearly all the compounds of Am from which the hull is built are copies of like elements' compounds, so a missing competing phase is likelier than usual.", "A partly filled 5f shell has several states in r²SCAN, and a calculation can end in one that is up to 0.1 eV per atom above the lowest, with another gap and another ranking of the magnetic orders. In our tests against measurement, r²SCAN bound trivalent americium too weakly, by about 0.8 eV for each Am atom, and tetravalent by 0.4. So it can make americium divalent where it really isn't.", "r²SCAN puts the filled 5f levels of americium too high and the empty ones too low, so the real gap may be much wider than r²SCAN's, as it was by 1.5 to 2 eV in our tests of three dioxides.", "r²SCAN can choose the wrong magnetic order, or give one to a crystal that really has none."], "caution": "The crystal's structure or ground state is in some doubt; see the notes after the results.", "values": {"band_gap_eV": 3.13, "gap_type": "indirect", "least_direct_gap_eV": 3.24, "band_gap_with_spin_orbit_eV": null}, "structure": {"cell": {"a": 9.91, "b": 4.271, "c": 5.983, "beta": 110.55}, "sites": [["Li", "2a", 0, 0, 0], ["Li", "4i", 0.2871, 0, 0.1593], ["Li", "4i", 0.3119, 0, 0.6385], ["Am", "2c", 0, 0, 0.5], ["O", "2d", 0, 0.5, 0.5], ["O", "4i", 0.1491, 0, 0.3193], ["O", "4i", 0.1689, 0, 0.8247]], "relaxed_in": "r²SCAN", "starting_structure": "a guess, made by putting other elements into another crystal's structure, with its cell estimated from like compounds, by learned potentials and a fit to DFT's volumes"}, "ground_state": {"method": "r²SCAN", "program": "our DFT code", "energy_above_hull_meV_per_atom": 11, "band_gap_eV": 1.35, "band_gap_with_spin_orbit_eV": 1.31, "magnetic_order": "antiferromagnetic"}, "notes_on_the_results": {"notes": ["HSE06 with spin–orbit coupling isn't set up here for magnets. The change that the coupling makes in r²SCAN would leave a gap of 3.09 eV, but what it does to this partly filled shell there needn't hold in HSE06.", "The remaining notes are on the crystal's structure and ground state.", "The ground state's moments on americium are the spins alone, without the orbital moments that spin–orbit coupling brings. The real moments on americium, and their order, may be quite different, or they may vanish."]}, "run_times": {"this_property": ["Our DFT code, HSE06 single point with band energies, 2 runs (22 atoms, 32 k-points, bands at 6 k-points, spin-polarised): 3.3 to 4.5 min each on 16 vCPUs (AMD EPYC).", "Our DFT code, PBEsol+U single point, 2 runs (22 atoms, 12 k-points, spin-polarised): 8 to 19 s each on 4 vCPUs (Intel Xeon).", "Our DFT code, PBEsol+U search for the lowest filling of the orbitals (22 atoms, 12 k-points, spin-polarised, light settings): 11 s on 4 vCPUs (Intel Xeon).", "Together these used 2.1 vCPU-hours."]}}